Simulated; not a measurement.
{"formula": "PbTiO3", "space_group": "R-3", "property": "band gap", "method": {"name": "HSE06, without phonons or spin–orbit coupling, but for the values that name the coupling", "program": "dft", "known_error": "In our tests on 25 oxides of early transition metals to which it gave 2 to 4 eV, HSE06 missed the measured gap, mostly an edge of absorption, by 0.4 eV on average, and was usually too wide."}, "notes": ["HSE06's band edges were sought on its k-mesh, at points where the ground state's bands lie at or near their edges, and where its own levels pointed to a narrower gap. So a place that symmetry doesn't fix is usually taken from those bands, and is only rough.", "The change that spin–orbit coupling makes to the gap is from HSE06 made self-consistent with it.", "Coordinates of k are in the reciprocal axes of the conventional cell."], "caution": "The crystal's structure or ground state is in some doubt; see the notes after the results.", "structure": {"cell": {"a": 5.164, "c": 21.246}, "sites": [["Pb", "6c", 0, 0, 0.1052], ["Ti", "6c", 0, 0, 0.3327], ["O", "18f", 0, 0.3693, 0.9495]], "relaxed_in": "r²SCAN", "starting_structure": "a calculated one from the Open Quantum Materials Database"}, "values": {"band_gap_eV": 3.16, "gap_type": "indirect", "valence_top_at": "Γ", "conduction_bottom_at": "near k = (0.12, 0.42, 0)", "least_direct_gap_eV": 3.78, "least_direct_gap_at": "Γ", "band_gap_with_spin_orbit_eV": 3.06, "least_direct_gap_with_spin_orbit_eV": 3.47}, "ground_state": {"method": "r²SCAN", "program": "dft", "energy_above_hull_meV_per_atom": 20, "band_gap_eV": 2.47, "band_gap_with_spin_orbit_eV": 2.38, "magnetic_order": "none"}, "notes_on_the_results": {"notes": ["The remaining notes are on the crystal's structure and ground state.", "The crystal's relaxation moved far from the starting structure.", "The crystal lies 20 meV per atom above another structure of this formula, a measured one (COD 2107521) in space group P4mm."]}, "run_times": {"this_property": ["HSE06 single point with band energies, 2 runs (10 atoms): 9 s (25 k-points, bands at 1 k-point) and 16 s (81 k-points, bands at 3 k-points) on 16 vCPUs (AMD EPYC).", "HSE06+SOC single point with band energies (10 atoms, 25 k-points, bands at 1 k-point): 37 s on 16 vCPUs (AMD EPYC).", "Together these used 17 vCPU-minutes."]}}